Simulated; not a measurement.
{"material": "amorphous SiO₂/largely crystalline HfO₂ with an oxide layer of 75% Al and 25% Eu", "family": "dipole layers between amorphous silica and largely crystalline hafnia", "design": {"dopant": "Eu", "codopant": "Al", "share": 75}, "added_cations_1e14_per_cm2": {"Al": 5.44, "Eu": 1.81}, "method": "Learned potentials made this structure. NEP89 quenched the two films, and PET-MAD relaxed them, and then, with every mass set to 25 u, melted the middle of the stack at 5000 K, held it at 3200 K for 4.5 ps, cooled it to 1400 K in 9 ps and then to 100 K, and relaxed it. r²SCAN in VASP at 420 eV (PAW, Γ point, dipole correction) then relaxed it for up to 12 steps, towards 0.12 eV/Å. Atoms tagged 0 stayed where the potentials put them, and those tagged 2 moved as one body. A threshold shift is the vacuum step of a blank, which is the same stack with a layer of HfO₂, less this stack's. The learned potential is poor for open 4f shells, so it melted Y in place of Eu, and only the DFT relaxation tells the two apart. There Eu is trivalent, with its 4f electrons held in the core, so their levels are left out of the gap. Our DFT code has no PAW file of Eu, Gd or Yb with 4f in the core, so VASP calculated these cells. The undoped ones are our DFT code's.", "check_against_measurements": "This method missed its check: for six elements, differences between mean shifts were 0.32 V off, where 0.25 was allowed and predicting no change gives 0.44. That supports a large change's direction, and not its size. The other quantities are unchecked. Measured with Al alone, in other stacks: +40 mV for each 10¹⁴/cm² (Suarez-Segovia et al., IEEE Electron Device Letters), and +0.12 V for 0.56 nm of its oxide (Zheng et al., IEEE Transactions on Electron Devices, 2022). No measured shift was compared for Eu.", "limits": "There is no silicon channel, gate metal or fixed charge, and the layer was put at the interface by hand. The potentials have no explicit long-range electrostatics. PET-MAD's energies favour large dipoles more than r²SCAN's do, so it probably exaggerates differences between layers. The slab's free faces can set its gap. The melt's height is fixed by an assumed volume for each oxide, which the added thickness mostly repeats.", "note": "This is one small glass. Its step scatters from glass to glass by 0.6 to 1.2 V, depending on the layer, so only the mean of many is a prediction. A state's shares are of its weight inside VASP's PAW spheres, and another division would give other shares.", "zero_of_the_shifts": "The blank only adds HfO₂ to HfO₂, which should shift nothing, yet its vacuum step lies 0.26 ± 0.05 V from that of the stack with no layer, for an unknown cause. So the zero of these shifts is unsure by about that much, and those from the blank were mostly more negative than the measured ones.", "threshold_shift_of_all_cells_V": {"mean": 0.061, "standard_error": 0.088, "cells": 125, "mean_from_the_stack_with_no_layer": 0.329}, "r2SCAN": {"vacuum_step_hafnia_less_silica_eV": -1.079, "slab_gap_eV": 3.991, "highest_filled_state_shares": {"O": 0.97, "Si": 0.0, "Hf": 0.02, "Al": 0.0, "Eu": 0.01}, "lowest_empty_state_shares": {"O": 0.13, "Si": 0.0, "Hf": 0.87, "Al": 0.0, "Eu": 0.01}, "threshold_shift_V": -0.336, "largest_force_left_eV_per_angstrom": 0.063, "dopants": {"Al": {"effective_coordination_number": 4.15, "oxygen_bond_angstrom": 1.799, "share_of_its_oxygens_on_Si": 0.35, "share_of_its_oxygens_on_Hf": 0.65}, "Eu": {"effective_coordination_number": 4.63, "oxygen_bond_angstrom": 2.303, "share_of_its_oxygens_on_Si": 0.4, "share_of_its_oxygens_on_Hf": 0.7}}, "Si_O_Si_bridges": 44, "oxygens_on_one_Si": 9, "O_O_bonds": 0}, "structure_from_the_learned_potentials": {"cell_angstrom": [10.5, 10.5, 28.0], "elements": "O O O O O Si Si O Si Si Si O Si Si O O O Si O Si Si O O Si Si Si O O O O O Si O O O O O O O O Si O O O Si O O O O O O O O Si O O O Si Si O Si Si Si O Si O Si O O O O O Hf O O O Hf O Hf O O O O O O O Hf O O O Hf Hf O O O O Hf O O O O O O Hf Hf O Hf O Hf O O Hf O O Hf Hf O O Hf O Hf O Hf O Hf O Hf O O Hf O Hf O O Hf O O O O O O O Hf Hf Al O O Al O O O O Eu Al O O O O Al Eu O O Al Al", "tags": "10101100000011110010110100110001001100111010000101011100101101001011011021122222121211221221222121211111111222211122211221121112221212122121121111111111111111111111", "positions_angstrom": [[0.215, 7.912, 11.255], [6.463, 9.793, 5.043], [6.255, 5.22, 14.72], [7.145, 3.904, 5.424], [8.738, 1.651, 12.791], [9.359, 0.783, 8.824], [5.062, 9.721, 5.881], [4.737, 3.018, 5.967], [2.286, 0.317, 5.961], [1.471, 7.931, 7.23], [6.609, 5.971, 8.316], [3.157, 4.156, 7.697], [2.84, 5.86, 11.597], [0.107, 6.859, 12.479], [1.213, 8.144, 8.835], [3.961, 5.081, 12.522], [5.326, 6.929, 7.942], [5.747, 4.28, 6.159], [3.328, 7.409, 11.596], [3.699, 2.698, 7.157], [0.68, 8.991, 10.118], [5.064, 3.342, 10.604], [3.79, 0.089, 5.325], [8.888, 0.063, 13.012], [8.681, 3.822, 5.992], [6.807, 9.943, 8.31], [9.979, 10.011, 9.634], [5.77, 8.297, 11.981], [4.597, 8.189, 5.771], [6.177, 4.528, 7.71], [0.676, 4.201, 8.336], [4.079, 2.291, 9.927], [8.748, 3.639, 7.612], [8.982, 10.395, 5.104], [1.376, 5.807, 12.335], [6.796, 5.714, 9.853], [1.889, 9.407, 6.672], [8.011, 6.479, 7.595], [9.778, 2.207, 9.568], [7.724, 0.738, 8.766], [2.188, 4.216, 9.005], [4.516, 2.015, 8.376], [7.075, 4.943, 12.139], [9.978, 0.842, 7.32], [9.97, 1.032, 5.704], [5.452, 10.163, 7.42], [8.366, 7.775, 5.281], [2.512, 2.862, 9.849], [2.732, 6.909, 6.977], [1.859, 9.909, 10.715], [0.962, 0.732, 5.097], [1.973, 1.379, 12.564], [3.957, 0.926, 10.787], [4.29, 8.265, 12.572], [9.45, 2.54, 5.345], [2.49, 1.681, 6.834], [7.912, 9.827, 11.939], [7.912, 9.303, 5.622], [7.107, 8.675, 11.156], [6.584, 9.116, 9.672], [9.066, 6.73, 6.336], [8.027, 5.74, 10.944], [4.341, 6.862, 6.632], [4.889, 5.607, 5.727], [2.772, 0.295, 11.698], [9.337, 5.275, 5.654], [9.699, 3.711, 8.903], [3.616, 9.772, 12.727], [0.046, 7.358, 6.666], [2.559, 5.415, 10.047], [9.113, 4.613, 10.17], [7.828, 9.237, 7.256], [9.582, 9.376, 21.417], [8.717, 4.36, 14.447], [6.582, 1.99, 15.782], [0.195, 0.626, 21.138], [6.913, 7.626, 22.508], [5.762, 2.376, 22.947], [4.322, 2.374, 21.428], [2.954, 9.367, 22.89], [9.276, 9.458, 19.239], [0.51, 5.876, 22.953], [6.432, 10.433, 17.988], [5.762, 5.879, 22.947], [0.718, 1.028, 15.439], [1.444, 0.785, 18.387], [6.914, 4.126, 22.513], [2.953, 5.871, 22.901], [3.936, 9.236, 19.312], [0.195, 4.124, 21.141], [9.579, 2.376, 21.42], [3.155, 7.503, 18.725], [2.917, 0.624, 20.942], [5.442, 4.124, 21.131], [2.954, 2.366, 22.906], [5.696, 10.363, 14.795], [9.581, 5.876, 21.416], [3.706, 10.298, 16.962], [0.51, 2.373, 22.957], [4.197, 2.371, 19.19], [1.056, 3.392, 16.928], [4.271, 7.798, 14.138], [9.322, 5.787, 12.282], [3.761, 9.741, 15.137], [0.114, 4.508, 15.639], [7.995, 8.336, 16.785], [1.389, 7.446, 15.989], [5.444, 7.622, 21.122], [4.325, 5.872, 21.427], [2.92, 7.612, 20.942], [8.201, 2.38, 22.885], [9.52, 7.845, 18.171], [8.776, 0.784, 17.134], [4.238, 5.827, 19.177], [1.662, 7.621, 22.527], [1.66, 4.121, 22.533], [8.17, 4.126, 20.928], [9.516, 2.356, 19.205], [7.08, 3.89, 15.968], [8.17, 0.63, 20.928], [6.911, 0.627, 22.511], [9.356, 5.988, 19.164], [3.33, 0.597, 18.708], [8.201, 9.377, 22.878], [5.167, 4.051, 18.549], [1.869, 5.607, 15.351], [7.82, 0.886, 18.926], [2.918, 4.114, 20.949], [0.511, 9.374, 22.954], [4.327, 9.372, 21.419], [1.201, 7.607, 18.119], [1.662, 0.622, 22.529], [0.04, 7.387, 14.012], [0.198, 7.627, 21.132], [8.5, 4.17, 18.796], [5.762, 9.376, 22.94], [8.202, 5.88, 22.88], [3.497, 1.338, 14.757], [8.172, 7.624, 20.925], [6.927, 4.953, 17.792], [9.005, 3.638, 16.874], [5.44, 0.626, 21.126], [0.116, 1.734, 17.367], [7.254, 10.241, 16.171], [7.671, 5.672, 13.712], [1.882, 9.113, 14.891], [10.296, 8.826, 16.175], [1.827, 1.856, 14.247], [7.854, 7.291, 14.169], [8.065, 7.387, 11.021], [8.604, 10.103, 14.601], [3.411, 7.367, 16.697], [9.743, 3.419, 12.537], [5.404, 4.004, 12.151], [10.438, 10.103, 13.055], [5.499, 2.843, 13.397], [0.801, 3.333, 14.064], [6.89, 2.723, 18.903], [5.288, 1.649, 14.575], [4.141, 5.708, 15.131], [9.944, 6.399, 16.339], [4.817, 4.095, 16.637], [9.03, 7.724, 15.314], [0.236, 9.933, 14.796]]}, "structure_after_r2SCAN": {"cell_angstrom": [10.5, 10.5, 28.0], "elements": "O O O O O Si Si O Si Si Si O Si Si O O O Si O Si Si O O Si Si Si O O O O O Si O O O O O O O O Si O O O Si O O O O O O O O Si O O O Si Si O Si Si Si O Si O Si O O O O O Hf O O O Hf O Hf O O O O O O O Hf O O O Hf Hf O O O O Hf O O O O O O Hf Hf O Hf O Hf O O Hf O O Hf Hf O O Hf O Hf O Hf O Hf O Hf O O Hf O Hf O O Hf O O O O O O O Hf Hf Al O O Al O O O O Eu Al O O O O Al Eu O O Al Al", "tags": "10101100000011110010110100110001001100111010000101011100101101001011011021122222121211221221222121211111111222211122211221121112221212122121121111111111111111111111", "positions_angstrom": [[0.238, 7.918, 11.202], [6.463, 9.793, 5.043], [6.345, 5.243, 14.675], [7.145, 3.904, 5.424], [8.685, 1.617, 12.775], [9.356, 0.786, 8.822], [5.062, 9.721, 5.881], [4.737, 3.018, 5.967], [2.286, 0.317, 5.961], [1.471, 7.931, 7.23], [6.609, 5.971, 8.316], [3.157, 4.156, 7.697], [2.864, 5.877, 11.528], [0.127, 6.856, 12.405], [1.208, 8.136, 8.818], [3.992, 5.108, 12.451], [5.326, 6.929, 7.942], [5.747, 4.28, 6.159], [3.359, 7.417, 11.457], [3.699, 2.698, 7.157], [0.686, 9.004, 10.082], [5.081, 3.337, 10.605], [3.79, 0.089, 5.325], [8.903, 0.029, 12.912], [8.681, 3.822, 5.992], [6.807, 9.943, 8.31], [9.974, 10.014, 9.62], [5.807, 8.244, 11.924], [4.597, 8.189, 5.771], [6.177, 4.528, 7.71], [0.676, 4.201, 8.336], [4.095, 2.297, 9.924], [8.748, 3.639, 7.612], [8.982, 10.395, 5.104], [1.411, 5.825, 12.276], [6.793, 5.702, 9.848], [1.889, 9.407, 6.672], [8.011, 6.479, 7.595], [9.778, 2.212, 9.575], [7.721, 0.74, 8.774], [2.188, 4.207, 8.989], [4.516, 2.015, 8.376], [7.103, 4.939, 12.094], [9.978, 0.842, 7.32], [9.97, 1.032, 5.704], [5.452, 10.163, 7.42], [8.366, 7.775, 5.281], [2.52, 2.86, 9.844], [2.732, 6.909, 6.977], [1.894, 9.922, 10.605], [0.962, 0.732, 5.097], [1.967, 1.375, 12.454], [4.004, 0.921, 10.757], [4.312, 8.249, 12.46], [9.45, 2.54, 5.345], [2.49, 1.681, 6.834], [7.916, 9.823, 11.842], [7.912, 9.303, 5.622], [7.128, 8.644, 11.097], [6.565, 9.091, 9.637], [9.066, 6.73, 6.336], [8.057, 5.74, 10.905], [4.341, 6.862, 6.632], [4.889, 5.607, 5.727], [2.788, 0.284, 11.62], [9.337, 5.275, 5.654], [9.704, 3.711, 8.885], [3.624, 9.745, 12.628], [0.046, 7.358, 6.666], [2.565, 5.417, 9.996], [9.128, 4.633, 10.115], [7.828, 9.237, 7.256], [9.594, 9.286, 21.189], [8.774, 4.325, 14.322], [6.642, 1.866, 15.636], [0.207, 0.536, 20.91], [6.926, 7.535, 22.28], [5.774, 2.286, 22.72], [4.335, 2.284, 21.2], [2.966, 9.277, 22.662], [9.3, 9.391, 19.041], [0.522, 5.786, 22.725], [6.472, 10.328, 17.804], [5.775, 5.789, 22.72], [0.705, 1.001, 15.289], [1.467, 0.744, 18.175], [6.926, 4.036, 22.285], [2.965, 5.78, 22.673], [3.923, 9.154, 19.1], [0.208, 4.034, 20.913], [9.591, 2.286, 21.192], [3.161, 7.418, 18.547], [2.929, 0.534, 20.714], [5.454, 4.034, 20.904], [2.966, 2.276, 22.678], [5.701, 10.312, 14.621], [9.593, 5.786, 21.188], [3.788, 10.306, 16.797], [0.522, 2.283, 22.729], [4.231, 2.279, 19.004], [1.048, 3.365, 16.812], [4.269, 7.759, 14.01], [9.353, 5.786, 12.208], [3.785, 9.668, 15.007], [0.132, 4.485, 15.52], [8.017, 8.282, 16.634], [1.396, 7.436, 15.85], [5.456, 7.532, 20.894], [4.337, 5.782, 21.199], [2.932, 7.522, 20.714], [8.213, 2.29, 22.657], [9.53, 7.763, 17.999], [8.791, 0.723, 16.94], [4.255, 5.739, 18.965], [1.674, 7.531, 22.299], [1.673, 4.031, 22.305], [8.182, 4.036, 20.7], [9.526, 2.268, 19.014], [7.089, 3.788, 15.812], [8.182, 0.54, 20.7], [6.923, 0.536, 22.283], [9.383, 5.886, 18.968], [3.336, 0.532, 18.534], [8.213, 9.286, 22.65], [5.206, 3.95, 18.388], [1.846, 5.591, 15.234], [7.848, 0.799, 18.723], [2.93, 4.024, 20.721], [0.523, 9.284, 22.727], [4.339, 9.282, 21.191], [1.22, 7.529, 17.959], [1.675, 0.532, 22.301], [0.071, 7.427, 13.919], [0.21, 7.536, 20.905], [8.517, 4.088, 18.601], [5.774, 9.286, 22.713], [8.214, 5.79, 22.652], [3.508, 1.288, 14.615], [8.184, 7.534, 20.698], [6.945, 4.864, 17.635], [9.007, 3.543, 16.696], [5.452, 0.536, 20.898], [0.114, 1.689, 17.194], [7.261, 10.2, 15.998], [7.739, 5.655, 13.647], [1.896, 9.121, 14.772], [10.332, 8.804, 16.074], [1.848, 1.821, 14.146], [7.905, 7.298, 13.994], [8.115, 7.386, 10.912], [8.678, 9.974, 14.482], [3.42, 7.397, 16.518], [9.811, 3.338, 12.394], [5.447, 4.042, 12.124], [10.465, 10.12, 12.902], [5.498, 2.944, 13.442], [0.866, 3.316, 13.972], [6.912, 2.631, 18.694], [5.286, 1.606, 14.48], [4.158, 5.628, 15.01], [9.945, 6.371, 16.186], [4.882, 3.928, 16.475], [9.042, 7.738, 15.175], [0.24, 9.894, 14.658]]}, "run_times": ["melt and quench of 2 cells with the learned potential PET-MAD, 64 runs (164 atoms): 3,118 to 6,490 s each on 4 vCPUs (AMD EPYC).", "r²SCAN relaxation in VASP, 128 runs (164 atoms): 824 to 10,440 s each on 16 vCPUs (AMD EPYC, Intel Xeon).", "HSE06 single point in VASP, 4 runs (164 atoms): 1,146 to 2,116 s each on 16 vCPUs (AMD EPYC)."]}